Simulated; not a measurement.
{"formula": "Ca2Sc3Sn4", "space_group": "P2_1/c", "property": "plasma frequency and Fermi velocity", "method": {"name": "r²SCAN", "program": "The DFT code and BoltzTraP2 26.3.1", "known_error": "In our tests on 28 metals, its plasma frequencies missed the measured ones by 13% in the median and were mostly too high, most of all in the magnets Fe and FeSn, at 1.7 and 2.6 times the measured."}, "notes": ["BoltzTraP2 interpolated the bands from 358 irreducible k-points. The sums over the Fermi surface are at 300 K, without spin–orbit coupling. The plasma frequency is Drude's, unscreened. All electrons are taken to have one mean free path λ, which isn't calculated. Correlations that make electrons heavier are left out.", "These are the figures of the magnetic order that is given, and can change much with that order."], "caution": "Some of these results are doubtful; see the notes after them.", "values": {"plasma_frequency_eV": 0.89, "rms_fermi_velocity_1e5_m_per_s": 1.72, "resistivity_times_mean_free_path_1e-16_ohm_m2": 122, "lowest_plasma_frequency_eV": 0.67, "highest_plasma_frequency_eV": 1.06, "resistivity_times_mean_free_path_along_best_axis_1e-16_ohm_m2": 93.4, "resistivity_times_mean_free_path_along_worst_axis_1e-16_ohm_m2": 172, "spin_polarisation_of_current_percent": 79}, "structure": {"cell": {"a": 7.96, "b": 8.088, "c": 7.656, "beta": 107.77}, "sites": [["Ca", "4e", 0.3119, 0.1786, 0.44], ["Sc", "2a", 0, 0, 0], ["Sc", "4e", 0.2515, 0.6658, 0.2488], ["Sn", "4e", 0.0017, 0.1312, 0.6364], ["Sn", "4e", 0.4124, 0.5393, 0.64]], "relaxed_in": "r²SCAN", "starting_structure": "a calculated one from the Alexandria database"}, "ground_state": {"method": "r²SCAN", "program": "dft", "energy_above_hull_meV_per_atom": 0, "magnetic_order": "ferromagnetic", "kind_of_order_is_decided_in_this_method": false}, "notes_on_the_results": {"notes": ["The plasma frequency is 1.06 eV at 7° from c, 0.88 along b and 0.67 at 7° from the normal to the bc plane, with a root mean square of 0.89.", "The resistivity times λ is 93.4 × 10⁻¹⁶ Ω m² at 15° from c, 124 along b and 172 at 15° from the normal to the bc plane, with a harmonic mean of 122.", "The mean plasma frequency is 0.84 eV for the majority spin and 0.29 eV for the minority spin, which add in squares. In these sums the two spins have 0.19 and 0.08 states per eV and atom, with root-mean-square velocities of 1.92 and 1.04 × 10⁵ m/s. With one relaxation time, the current's spin polarisation is 79%, in favour of the majority spin.", "In this method it has few carriers, whose number rests on a slight overlap of the bands, so these figures are only rough.", "The remaining notes are on the crystal's structure and ground state.", "The magnetic order is undecided, since the lowest states are too close to rank with confidence. DFT often gives a metal weak moments that the real one lacks, so this one's may not be real."]}, "run_times": {"this_property": ["r²SCAN single point with band energies, 5 runs (18 atoms, 224 k-points, spin-polarised): from 63 s (bands at 52 k-points) to 3.7 min (bands at 358 k-points) on 16 vCPUs, summing to 11 min.", "BoltzTraP2, band interpolation and Boltzmann transport, 3 runs (18 atoms): from 3 s (15 bands, 358 irreducible k-points) to 5 s (16 bands, 138 irreducible k-points) on 4 vCPUs (AMD EPYC), summing to 12 s.", "Together these used 3.0 vCPU-hours."]}}